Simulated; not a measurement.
{"formula": "HoPt2In", "space_group": "P6_3/mmc", "property": "relaxed structure and formation energy", "method": {"name": "r²SCAN", "program": "our DFT code", "known_error": "On compounds of trivalent lanthanides with 4f in the core in our tests, it missed measured volumes by 1.5% and five formation enthalpies by 0.1 eV per atom on average. Its competing phases and elements may have used one too. Put on one zero, their energies agreed within 0.13 meV per atom in nine of ten, but about one magnetic run in fifty ended in another state."}, "notes": ["A learned potential took the relaxation's first steps, and DFT finished it. No distortion of lower symmetry was looked for, except any that an order of spins or orbitals brings, so the crystal may be unstable against one.", "The values with spin–orbit coupling rest on a further run, with no atom moved. All the others leave it out. In our tests on six compounds, our DFT code and VASP differed by 0.01 eV per atom on average in the coupling's effect on the formation energy. The coupling's change in the states at the Fermi level is from a coarse mesh of k-points, which in our tests left it up to 0.06 per eV per atom off.", "The hull is built from a list of measured and predicted phases of these elements, in the same method. Most of those were relaxed by a learned potential and then loosely by DFT, which in a few left the potential's cell as it was.", "The states at the Fermi level are averaged over about 0.1 eV.", "The formation energy is relative to hcp Ho (taken without spin, though weak 5d moments would lower it by about 20 meV per atom), fcc Pt and tetragonal In.", "Ho is calculated as trivalent, with its 4f electrons held in the core, so their moment and levels are left out. Its PAW file is pslibrary's, regenerated with an added f projector that was set by agreement with VASP.", "Holding 4f in the core leaves false steps in formation energy from one lanthanide to the next. The energy above the hull mostly cancels these steps. A frozen 4f shell overstates the lanthanides' contraction. In our r²SCAN tests against measured cells, insulators' volumes were typically 2% too large with Pr or Nd and 1 to 2% too small with Dy to Tm, against 0.5% too large with Y, La or Lu.", "Its values with spin–orbit coupling are our DFT code's without it, plus the changes that VASP finds in r²SCAN, since our DFT code can't add it with our PAW files that hold 4f electrons in the core."], "structure": {"cell": {"a": 4.532, "c": 8.964}, "sites": [["Ho", "2c", "1/3", "2/3", 0.25], ["Pt", "4f", "1/3", "2/3", 0.5917], ["In", "2a", 0, 0, 0]], "relaxed_in": "r²SCAN", "before_relaxation": {"source": "a calculated one from the Open Quantum Materials Database", "space_group": "P6_3/mmc", "cell": {"a": 4.574, "c": 8.952}, "sites": [["Ho", "2c", "1/3", "2/3", 0.25], ["Pt", "4f", "1/3", "2/3", 0.592], ["In", "2a", 0, 0, 0]]}}, "values": {"formation_energy_eV_per_atom": -1.1, "energy_above_hull_meV_per_atom": 0, "band_gap_eV": 0.0, "states_at_fermi_level_per_eV_per_atom": 0.54, "unenhanced_sommerfeld_coefficient_mJ_per_K2_per_mol_of_atoms": 1.28, "density_g_per_cm3": 13.95, "volume_Å3_per_atom": 19.93, "magnetic_order_without_4f_moments": "none", "formation_energy_with_spin_orbit_eV_per_atom": -1.074, "band_gap_with_spin_orbit_eV": 0.0, "states_at_fermi_level_with_spin_orbit_per_eV_per_atom": 0.54, "dimensions_of_bonding": 3, "is_polar": false, "nearest_neighbours_Å": {"Pt–In": 2.74, "Ho–Pt": 2.98}, "neighbours": {"Ho": "8 Pt (6 at 2.98 and 2 at 3.06 Å) and 6 In at 3.45 Å", "Pt": "3 In at 2.74 Å, 4 Pt (1 at 2.84 and 3 at 3.09 Å) and 4 Ho (3 at 2.98 and 1 at 3.06 Å)", "In": "6 Pt at 2.74 Å and 6 Ho at 3.45 Å"}, "lowest_mixture_of_other_formulas": [{"formula": "HoPt2", "space_group": "Cmcm", "share_of_atoms": 0.375, "formation_energy_eV_per_atom": -1.272, "structure_is_by_analogy": true}, {"formula": "HoPt4In4", "space_group": "P6_3/mmc", "share_of_atoms": 0.375, "formation_energy_eV_per_atom": -0.835, "structure_is_by_analogy": true}, {"formula": "HoPtIn", "space_group": "P-62m", "share_of_atoms": 0.25, "formation_energy_eV_per_atom": -1.145, "structure_is_from": "the Materials Project"}], "energy_above_that_mixture_meV_per_atom": -23}, "notes_on_the_results": {"notes": ["The HoPt₂ in the mixture lies 61 meV per atom below a measured form, which is in space group Fd-3m (COD 1537883).", "Learned potentials relaxed some other structures of this formula and put them higher, and DFT didn't calculate them. The nearest is in space group Fm-3m, and is estimated to lie about 75 meV per atom higher.", "The relaxed crystal is itself among the listed phases, one built by analogy with a form of DyPt₂In.", "No lower state came from starting with parallel spins."]}, "run_times": {"relaxation_and_ground_state": ["The learned potential PET-OMat, first guess at the structure, which DFT may not use (8 atoms): 11 s on 4 vCPUs (AMD EPYC).", "Our DFT code, r²SCAN single point, 5 runs (8 atoms): from 8 s (256 k-points, light settings) to 13 s (256 k-points, spin-polarised, light settings) on 4 vCPUs (AMD EPYC), summing to 49 s.", "Our DFT code, r²SCAN relaxation (8 atoms, 320 k-points, 5 steps): 16 s on 4 vCPUs (AMD EPYC).", "Our DFT code, r²SCAN single point with band energies (8 atoms, 405 k-points, bands at 147 k-points): 16 s on 4 vCPUs (AMD EPYC)."]}}